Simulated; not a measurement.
{"formula": "NbCo3", "space_group": "P6_3mc", "property": "relaxed structure and ground state", "method": {"name": "vdW-DF3-opt2", "program": "VASP 6.6.1", "in_general": "The crystal is relaxed with density functional theory in VASP, a plane-wave PAW code, using vdW-DF3-opt2, a nonlocal van der Waals functional, with spin. DFT starts from a learned potential's guess (PET-MAD or PET-OMat) where that lies near the starting structure, and from the starting structure too where the guess goes far. A few collinear magnetic orders are tried wherever a moment survives, and the relaxation keeps the starting symmetry unless such an order lowers it. All this is at 0 K, for perfectly ordered crystals, without zero-point energy, spin–orbit coupling or a Hubbard U. VASP gives the energies, forces and stresses, and our own optimiser moves the atoms and the cell, with the stress corrected for the finite cutoff.", "caveats": ["This functional's exchange is a GGA's, which makes a magnetic insulator's gap far too narrow, or closes it. In our test rev-vdW-DF2 gave NiCl₂ 1.0 eV, where HSE06 gave 4.2.", "The real crystal is a Laves phase of the MgNi₂ type, with Co on a quarter of the Nb sites. This is an ordered model of it."]}, "notes": ["This functional's exchange is a GGA's, which makes a magnetic insulator's gap far too narrow, or closes it. In our test rev-vdW-DF2 gave NiCl₂ 1.0 eV, where HSE06 gave 4.2."], "structure": {"cell": {"a": 4.672, "c": 15.303}, "sites": [["Nb", "2a", 0, 0, 0], ["Nb", "2a", 0, 0, 0.1888], ["Nb", "2b", "1/3", "2/3", 0.2715], ["Co", "2b", "1/3", "2/3", 0.4513], ["Co", "2b", "1/3", "2/3", 0.7249], ["Co", "2b", "1/3", "2/3", 0.9732], ["Co", "6c", 0.1649, 0.8351, 0.8507], ["Co", "6c", 0.4999, 0.5001, 0.5995]], "relaxed_in": "vdW-DF3-opt2", "starting_structure": "a calculated one from the Materials Project", "before_relaxation": {"space_group": "P6_3mc", "cell": {"a": 4.72, "c": 15.472}, "sites": [["Nb", "2a", 0, 0, 0], ["Nb", "2a", 0, 0, 0.19], ["Nb", "2b", "1/3", "2/3", 0.2693], ["Co", "2b", "1/3", "2/3", 0.4484], ["Co", "2b", "1/3", "2/3", 0.7239], ["Co", "2b", "1/3", "2/3", 0.9725], ["Co", "6c", 0.1648, 0.8352, 0.8505], ["Co", "6c", 0.4997, 0.5003, 0.5988]]}}, "values": {"volume_Å3_per_atom": 12.06, "density_g_per_cm3": 9.29, "formation_energy_eV_per_atom": -0.123, "band_gap_eV": 0.0, "magnetic_order": "ferromagnetic", "net_spin_moment_μB_per_formula_unit": 1.86, "largest_atomic_spin_moment_μB": 1.35}, "notes_on_the_results": {"notes": ["Relaxed NbCo₃: space group P6_3mc, 24 atoms in the primitive cell, 12.06 Å³ per atom, 9.29 g/cm³", "Neighbours: Nb1 has 15 Co at 2.65 to 2.80 Å and 1 Nb at 2.89 Å. Nb2 has 12 Co (6 at 2.71, 3 at 2.75 and 3 at 2.81 Å) and 4 Nb (1 at 2.89 and 3 at 2.98 Å). Nb3 has 13 Co at 2.63 to 2.96 Å and 3 Nb at 2.98 Å. Co1 has 12 Co (3 at 2.64, 3 at 2.72 and 6 at 2.80 Å) and 4 Nb (1 at 2.75 and 3 at 2.80 Å). Co2 has 6 Co (3 at 2.34 and 3 at 2.36 Å) and 6 Nb (3 at 2.75 and 3 at 2.79 Å) [icosahedron]. Co3 has 9 Co (3 at 2.32, 3 at 2.36 and 3 at 2.72 Å) and 3 Nb at 2.73 Å [icosahedron]. Co4 has 8 Co (6 at 2.31 to 2.36 and 2 at 2.80 Å) and 4 Nb (2 at 2.63, 1 at 2.65 and 1 at 2.81 Å) [icosahedron]. Co5 has 7 Co at 2.33 to 2.64 Å and 5 Nb (2 at 2.71, 2 at 2.79 and 1 at 2.96 Å) [icosahedron].", "Formation energy: −0.123 eV per atom, from bcc Nb (space group Im-3m) and ferromagnetic hcp Co (space group P6_3/mmc).", "Magnetism: undecided, since the lowest states are too close to rank with confidence. One has opposed spins and no net moment, and the results here are for another, which is ferromagnetic, with a net moment of 1.86 μB per formula unit (μ₀M = 0.450 T). The moments within atomic spheres, whose radii are about 0.4 of each atom's shortest bond and so grow with it, are Nb1 −0.17, Nb2 −0.15, Nb3 −0.19, Co1 1.35, Co2 0.62, Co3 0.89, Co4 0.59, Co5 0.64 μB.", "This is the lowest state found from 38 collinear starts (one more did not converge). On the structure relaxed from parallel spins, rougher runs with fewer k-points give the states these energies in meV per Co, by the share of pairs that are opposed: parallel, 0; none of Co5–Co5 at 2.34 Å, half of Co2–Co5 at 2.34 Å and none of Co1–Co5 at 2.64 Å, +1.7; none of Co5–Co5 at 2.34 Å, all of Co2–Co5 at 2.34 Å and none of Co1–Co5 at 2.64 Å, +3.6. With each relaxed and with the full k-points, the best other state lies 1.2 meV per Co higher. The list leaves out further states, from +10.4 up.", "Band gap (vdW-DF3-opt2): none, so it is a metal. The density of states at the Fermi level, averaged over about 0.1 eV, is 1.42 per eV per atom. Its spin polarisation is 48%, in favour of the minority spin."]}, "run_times": {"this_calculation": ["The learned potential PET-OMat, first guess at the structure, which DFT may not use (24 atoms): 7 s on 4 vCPUs (Intel Xeon).", "VASP, vdW-DF3-opt2 single point, 44 runs: from 4.2 min (24 atoms, 98 k-points, light settings) to 6.4 h (48 atoms, 48 k-points, spin-polarised, light settings) on 32 vCPUs, summing to 27 h.", "The learned potential PET-OMat, finite-difference Hessian to precondition DFT's relaxation, 2 runs: 10 s (24 atoms) and 13 s (48 atoms) on 4 vCPUs (Intel Xeon).", "VASP, vdW-DF3-opt2 relaxation, with its SCF unconverged (24 atoms, 98 k-points, spin-polarised): 2.3 h on 32 vCPUs (AMD EPYC).", "VASP, check of an input that wasn't run, unfinished, 2 runs: 1 s each on 32 vCPUs.", "VASP, vdW-DF3-opt2 relaxation, 2 runs (spin-polarised): 2.5 h (24 atoms, 98 k-points, 4 steps) and 9.7 h (48 atoms, 162 k-points, 6 steps) on 32 vCPUs (Intel Xeon).", "VASP, vdW-DF3-opt2 single point, with its SCF unconverged, 2 runs (24 atoms, 98 k-points, spin-polarised, light settings): 91 min to 2.4 h each on 32 vCPUs (AMD EPYC).", "VASP, vdW-DF3-opt2 single point with band energies (24 atoms, 324 k-points, bands at 63 k-points, spin-polarised): 2.1 h on 32 vCPUs (Intel Xeon).", "Together these used 1530 vCPU-hours."]}}